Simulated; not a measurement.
{"formula": "RbAlSe2", "space_group": "Fddd", "property": "lattice thermal conductivity", "of": {"temperature_K": 300}, "method": {"name": "the phonons' Boltzmann equation with three-phonon, four-phonon and isotope scattering, and wave-like tunnelling between branches, on forces from r²SCAN+rVV10", "program": "The DFT code, phono3py 4.13 and FourPhonon 1.3, with our own scripts for the force constants", "known_error": "In our test of r²SCAN near 300 K on 44 crystals that are bonded in three dimensions, it lay typically 13% above single crystals' measured values and 50% above polycrystals', and one in ten was off by a factor of 2."}, "notes": ["The crystal is taken as perfectly ordered, and any mixing of its elements on one kind of site, as in a solid solution, would usually lower the conductivity, and greatly if their masses differ widely.", "The conductivity is a mean over directions, for the perfect lattice as it is at 0 K, whether or not that survives to this temperature.", "The force constants were fitted to the forces in 86 randomly displaced supercells, with Born charges found by perturbation theory with r²SCAN.", "The strongest bonds set the cubic forces' share, which says little of a loosely held atom.", "The carriers' medians are weighted by the heat that each mode carries, and that of the free path needn't be the product of the other two. These medians follow whichever modes still carry the heat, so more scattering can raise them.", "The carriers' speed along a direction is only its part that way, and the figures that name no direction are of the mean.", "Branches are counted from the lowest at each wavevector.", "The phonons' mesh has 540 wavevectors, and a listed mode's share of the heat is that of all its equivalent wavevectors together. The modes nearest Γ also stand for the longer waves that the mesh misses, so their shares, and those of the lowest frequencies, depend on the mesh. The four-phonon rates are sampled at random, so the lifetime and share of a mode that is scattered mostly that way can be far off.", "Tunnelling between branches is in the conductivity, and is left out of the shares of the heat and of the medians.", "Wavevectors q are in the reciprocal axes of the conventional cell.", "The remaining notes are on the crystal's structure and ground state.", "The gap in r²SCAN+rVV10 is typically 20 to 30% too narrow, by our tests."], "values": {"conductivity_W_per_m_K": 1.0, "conductivity_by_axis_W_per_m_K": {"a": 2.2, "b": 0.47, "c": 0.36}, "isotopically_pure_conductivity_W_per_m_K": 1.0, "conductivity_in_100_nm_grains_W_per_m_K": 0.92, "conductivity_by_axis_within_one_100_nm_grain_W_per_m_K": {"a": 2.1, "b": 0.39, "c": 0.31}, "frequency_below_which_heat_is_carried_in_100_nm_grains_cm-1": {"50%": 107, "90%": 396}, "percent_of_heat_by_the_lowest_three_branches_in_100_nm_grains": 24, "lattice_thermal_diffusivity_mm2_per_s": 0.8, "isochoric_heat_capacity_MJ_per_m3_K": 1.25, "heat_carriers": {"median_free_path_nm": 4.4, "median_speed_km_per_s": 1.9, "median_lifetime_ps": 2.1, "percent_of_heat_capacity_that_carries_half_the_heat": 6.0}, "heat_carriers_along_the_best_direction": {"median_speed_km_per_s": 2.1, "median_lifetime_ps": 1.9, "percent_of_heat_capacity_that_carries_half_the_heat": 5.5}, "heat_carriers_along_the_worst_direction": {"median_speed_km_per_s": 1.1, "median_lifetime_ps": 6.8, "percent_of_heat_capacity_that_carries_half_the_heat": 0.19}, "frequency_below_which_heat_is_carried_cm-1": {"50%": 106, "90%": 392}, "percent_of_heat_by_frequency_cm-1": {"0 to 50": 37, "50 to 100": 11, "100 to 150": 21, "150 to 200": 9, "200 to 250": 1, "250 to 300": 0, "300 to 350": 3, "350 to 400": 9, "400 to 450": 9}, "percent_of_heat_by_branch": {"1": 7, "2": 10, "3": 11, "4": 3, "5": 2, "6": 1, "7 to 48": 65}, "modes_that_carry_the_most_heat": [{"branch": 3, "at": "q = (0, 1/5, 0)", "equivalent_wavevectors": 2, "frequency_cm-1": 12, "speed_km_per_s": 2.5, "lifetime_ps": 57, "percent_of_heat": 2.3}, {"branch": 3, "at": "q = (1/9, 0, 0)", "equivalent_wavevectors": 2, "frequency_cm-1": 25, "speed_km_per_s": 3.8, "lifetime_ps": 11, "percent_of_heat": 1.4}, {"branch": 3, "at": "q = (0, 0, 1/3)", "equivalent_wavevectors": 2, "frequency_cm-1": 13, "speed_km_per_s": 2.8, "lifetime_ps": 28, "percent_of_heat": 1.3}, {"branch": 3, "at": "q = (1/9, 1/5, 0)", "equivalent_wavevectors": 4, "frequency_cm-1": 27, "speed_km_per_s": 3.5, "lifetime_ps": 6.7, "percent_of_heat": 1.1}, {"branch": 3, "at": "q = (0, 1/5, 1/3)", "equivalent_wavevectors": 4, "frequency_cm-1": 17, "speed_km_per_s": 2.3, "lifetime_ps": 18, "percent_of_heat": 1.0}, {"branch": 2, "at": "q = (0, 1/5, 1/3)", "equivalent_wavevectors": 4, "frequency_cm-1": 10, "speed_km_per_s": 1.5, "lifetime_ps": 39, "percent_of_heat": 0.9}, {"branch": 2, "at": "q = (1/9, 1/5, 1/3)", "equivalent_wavevectors": 8, "frequency_cm-1": 17, "speed_km_per_s": 1.9, "lifetime_ps": 11, "percent_of_heat": 0.9}, {"branch": 3, "at": "q = (1/9, 1/5, 1/3)", "equivalent_wavevectors": 8, "frequency_cm-1": 27, "speed_km_per_s": 2.5, "lifetime_ps": 6.3, "percent_of_heat": 0.9}], "heat_capacity_weighted_anharmonic_linewidth_percent_of_frequency": 3.9, "cubic_forces_at_classical_thermal_displacements_percent_of_harmonic": 20, "four_phonon_percent_of_heat_carrying_phonons_scattering": 18, "tunnelling_percent_of_conductivity": 14}, "structure": {"origin_choice": 2, "cell": {"a": 5.961, "b": 13.725, "c": 24.114}, "sites": [["Rb", "16g", 0.125, 0.125, 0.3049], ["Al", "8a", 0.125, 0.125, 0.125], ["Al", "8b", 0.125, 0.125, 0.625], ["Se", "32h", 0.1238, 0.2783, 0.4294]], "relaxed_in": "r²SCAN+rVV10", "starting_structure": "a calculated one from the Open Quantum Materials Database"}, "ground_state": {"method": "r²SCAN+rVV10", "program": "dft", "energy_above_hull_meV_per_atom": 24, "magnetic_order": "none"}, "notes_on_the_results": {"notes": ["The conductivity would be 23% higher without four-phonon scattering, and 2% lower in the relaxation-time approximation.", "Our own correction for the longest sound waves, which phono3py's mesh samples poorly, gives 5% of the conductivity.", "The grains' walls are taken to scatter every phonon. The conductivity in grains includes 0.14 W/(m K) of tunnelling, which was calculated again with the walls' scattering added to the modes' widths. The values by axis within one grain include tunnelling.", "Tunnelling isn't calculated again for the mean values without four-phonon scattering and with one isotope of each element, but is held at 0.14 W/(m K).", "By the fitted force constants, the lowest optical mode at Γ is 28 cm⁻¹, moving the atoms mostly along a, with 57% of its kinetic energy on Se and 34% on Rb; and the lowest mode of the waves that double the cell, at the zone-boundary point q = (0, 0, 1), is 12 cm⁻¹, with 62% of its kinetic energy on Se, 27% on Rb and 11% on Al. Under 40 cm⁻¹ the fit can be off by tens of cm⁻¹, and can hide a weak instability. A mode can be low because its atoms are heavy, so these shares needn't show which atom is held most loosely.", "A separate calculation of its harmonic spectrum, by frozen waves, found no imaginary mode at its own wavevectors.", "The remaining notes are on the crystal's structure and ground state.", "The crystal lies 24 meV per atom above another structure of this formula, one from Alexandria in space group C2/c."]}, "run_times": {"this_property": ["Drawing of randomly displaced supercells: 2 s on 4 vCPUs (AMD EPYC).", "r²SCAN+rVV10 single point, 90 runs: from 8 s (48 atoms, 6 k-points) to 1.7 min (80 atoms, 6 k-points) on 16 vCPUs, summing to 45 min.", "r²SCAN DFPT permittivity and Born charges with their ground state (16 atoms, 20 k-points, further k-points of its own for the field's response): 19 s on 16 vCPUs (AMD EPYC).", "phono3py and FourPhonon, phonon Boltzmann transport with three-phonon scattering and randomly sampled four-phonon processes, after a fit of force constants to given forces (16 atoms, 540 three-phonon q-points): 6.7 min on 16 vCPUs (AMD EPYC).", "Together these used 14 vCPU-hours."]}}